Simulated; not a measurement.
{"property": "core-level binding energies and their shifts (XPS)", "molecule": "HMe-amd", "molecule_name": "N,N'-dimethylacetamidine", "structure_from": "One conformer of a single free molecule, which r²SCAN+rVV10 in our DFT code relaxed from the learned potential OrbMol's. Some such vapours are largely dimers, and some of these compounds may never have been made.", "definition": "A binding energy is the energy that takes one electron out of that atom's core shell, with the other electrons relaxed and the nuclei held, as in the main line of an X-ray photoelectron spectrum (XPS). It counts from the vacuum level. A shift is this line less the other, so that a positive one is a higher binding energy. Its initial-state part is the change in the depth of the shell's Kohn–Sham level without a hole, and its final-state part is the rest, which is negative where the hole is better screened. Satellites, multiplets and vibrations are left out.", "method": "Plane-wave PAW DFT in VASP 6.6.1, in r²SCAN, HSE06, RPBE and PBEsol, all on that one structure, with a cutoff of 450 eV, real-space projectors, Gaussian smearing of 0.05 eV and a cube 16 Å wide, with the Coulomb kernel cut off. The PAW files are C, N_GW and H. Each energy is the difference of two self-consistent total energies, with and without the hole (ΔSCF). The hole is spherical and has no spin, and the rest of the core is frozen. The runs have no spin. The electron leaves the molecule. With a hole the bands' fillings are held, with few or no empty bands, so VASP's warnings of too few bands and of their order are expected. The energy is minimised until a step gains under 3 meV, or for at most 40 steps (twice, if those still gain over 30), in PBEsol from the ground state's orbitals, and then in each other functional from the last one's. That aims at the state which grows out of the ground state, though where the hole pulls an empty level down, electrons can drift into it. Charges are Bader's, from critic2, and count the hole's own. They're only a rough guide to a shift, since a hole makes its atom's basin swell, and the border between two atoms of one element moves easily.", "scale": "The calculation gives only differences, so each functional is made to match one measured line of each element, which no shift depends on: C 1s at 290.84 eV in CH4 gas (as given by Wang and Chong, 2025); N 1s at 405.52 eV in NH3 gas (as given by Jana and Herbert, 2023).", "known_errors": "Our lab check was on free molecules. r²SCAN missed 90 measured shifts between two gases or two atoms of one by 0.14 eV on average, or 7% of their mean size (HSE06 by 0.16 eV, RPBE by 0.21 eV and PBEsol by 0.17 eV), and by 0.8 at most, and had the right sign in 86 of the 86 of 0.2 eV or more. That met our own marks. On the molecules by which we chose the PAW files, r²SCAN's shifts differed on average from those of all-electron PySCF, whose whole core relaxes, by 0.05 eV for C (1%; 10 molecules; 0.03 eV in the final-state part alone) and 0.04 eV for N (1%; 8 molecules; 0.02 eV in the final-state part alone). A line also depends on its structure: bonds 0.02 Å shorter moved one molecule's Hf 4f by 0.22 eV.", "second_code": "PySCF repeated the shifts on the same structures, also with a spherical hole that has no spin, but always in the line's own shell, and with the whole core relaxed. Its r²SCAN has all electrons, scalar relativity (X2C), and Dyall's triple-zeta basis, with its core functions on the hole's atom. That missed 84 of our check's measured shifts by 0.14 eV on average, or 7%, where VASP's r²SCAN missed them by 0.13. Its CCSD(T) correlates the valence of a Hartree–Fock state, in which our own script holds the hole as a fixed potential. It has no relativity, and def2-TZVP, which is uncontracted on the hole's atom. That missed 59 of our check's measured shifts by 0.07 eV on average, or 3%, where VASP's r²SCAN missed them by 0.10.", "lines": [{"line": "C 1s", "atom": "C1", "which_is": "C bonded to 3 H and N", "atoms_like_it_with_itself": 1, "bond_lengths_ang": {"H": [1.09, 1.1, 1.1], "N": [1.45]}, "binding_energy_eV": {"r²SCAN": 290.86, "HSE06": 290.88, "RPBE": 290.78, "PBEsol": 290.87}, "shifts": [{"from": "free CH4's C bonded to 4 H", "eV": {"r²SCAN": 0.02, "HSE06": 0.04, "RPBE": -0.06, "PBEsol": 0.03}, "initial-state_part_in_r²SCAN_eV": 0.65, "final-state_part_in_r²SCAN_eV": -0.63}], "that_shift_in_PySCF": {"eV": {"r²SCAN": 0.0, "CCSD(T)": 0.07}}, "in_r²SCAN": {"bader_charge_without_and_with_the_hole_e": [0.37, -0.76]}}, {"line": "N 1s", "atom": "N2", "which_is": "N bonded to 2 C", "atoms_like_it_with_itself": 1, "bond_lengths_ang": {"C": [1.28, 1.45]}, "binding_energy_eV": {"r²SCAN": 403.09, "HSE06": 403.14, "RPBE": 403.03, "PBEsol": 403.23}, "shifts": [{"from": "free NH3's N bonded to 3 H", "eV": {"r²SCAN": -2.43, "HSE06": -2.38, "RPBE": -2.49, "PBEsol": -2.29}, "initial-state_part_in_r²SCAN_eV": -0.71, "final-state_part_in_r²SCAN_eV": -1.72}], "that_shift_in_PySCF": {"eV": {"r²SCAN": -2.43, "CCSD(T)": -2.34}}, "in_r²SCAN": {"bader_charge_without_and_with_the_hole_e": [-1.28, -1.17]}}, {"line": "C 1s", "atom": "C3", "which_is": "C bonded to 2 N and C", "atoms_like_it_with_itself": 1, "bond_lengths_ang": {"N": [1.28, 1.37], "C": [1.5]}, "binding_energy_eV": {"r²SCAN": 292.06, "HSE06": 292.22, "RPBE": 291.86, "PBEsol": 292.05}, "shifts": [{"from": "free CH4's C bonded to 4 H", "eV": {"r²SCAN": 1.22, "HSE06": 1.38, "RPBE": 1.02, "PBEsol": 1.21}, "initial-state_part_in_r²SCAN_eV": 2.17, "final-state_part_in_r²SCAN_eV": -0.95}], "that_shift_in_PySCF": {"eV": {"r²SCAN": 1.2, "CCSD(T)": 1.36}}, "in_r²SCAN": {"bader_charge_without_and_with_the_hole_e": [1.26, -0.17]}}, {"line": "C 1s", "atom": "C4", "which_is": "C bonded to 3 H and C", "atoms_like_it_with_itself": 1, "bond_lengths_ang": {"H": [1.09, 1.09, 1.09], "C": [1.5]}, "binding_energy_eV": {"r²SCAN": 290.91, "HSE06": 290.95, "RPBE": 290.83, "PBEsol": 290.91}, "shifts": [{"from": "free CH4's C bonded to 4 H", "eV": {"r²SCAN": 0.07, "HSE06": 0.11, "RPBE": -0.01, "PBEsol": 0.07}, "initial-state_part_in_r²SCAN_eV": 0.7, "final-state_part_in_r²SCAN_eV": -0.63}], "that_shift_in_PySCF": {"eV": {"r²SCAN": 0.06, "CCSD(T)": 0.13}}, "in_r²SCAN": {"bader_charge_without_and_with_the_hole_e": [0.0, -1.09]}}, {"line": "N 1s", "atom": "N5", "which_is": "N bonded to H and 2 C", "atoms_like_it_with_itself": 1, "bond_lengths_ang": {"H": [1.0], "C": [1.37, 1.45]}, "binding_energy_eV": {"r²SCAN": 405.14, "HSE06": 405.13, "RPBE": 405.06, "PBEsol": 405.21}, "shifts": [{"from": "free NH3's N bonded to 3 H", "eV": {"r²SCAN": -0.38, "HSE06": -0.39, "RPBE": -0.46, "PBEsol": -0.31}, "initial-state_part_in_r²SCAN_eV": 0.97, "final-state_part_in_r²SCAN_eV": -1.35}], "that_shift_in_PySCF": {"eV": {"r²SCAN": -0.37, "CCSD(T)": -0.42}}, "in_r²SCAN": {"bader_charge_without_and_with_the_hole_e": [-1.28, -1.28]}}, {"line": "C 1s", "atom": "C6", "which_is": "C bonded to 3 H and N", "atoms_like_it_with_itself": 1, "bond_lengths_ang": {"H": [1.09, 1.09, 1.09], "N": [1.45]}, "binding_energy_eV": {"r²SCAN": 291.43, "HSE06": 291.44, "RPBE": 291.36, "PBEsol": 291.41}, "shifts": [{"from": "free CH4's C bonded to 4 H", "eV": {"r²SCAN": 0.59, "HSE06": 0.6, "RPBE": 0.52, "PBEsol": 0.57}, "initial-state_part_in_r²SCAN_eV": 1.07, "final-state_part_in_r²SCAN_eV": -0.48}], "that_shift_in_PySCF": {"eV": {"r²SCAN": 0.58, "CCSD(T)": 0.6}}, "in_r²SCAN": {"bader_charge_without_and_with_the_hole_e": [0.42, -0.76]}}], "agreement_of_the_functionals": {"shifts_whose_sign_they_agree_on": 4, "shifts_whose_sign_they_disagree_on": 0, "other_shifts_within_0.1_eV_of_zero_in_one_or_more": 2, "their_mean_span": "0.17 eV, or 21% of the shifts' mean size"}, "structure": {"about": "In Å. The atoms with lines are numbered.", "atoms": ["C1 0.00 0.00 0.00", "N2 1.40 -0.35 0.13", "C3 1.72 -1.58 0.00", "C4 0.78 -2.70 -0.32", "N5 3.03 -1.95 0.20", "C6 4.05 -0.95 0.38", "H -0.11 1.08 0.11", "H -0.42 -0.28 -0.98", "H -0.63 -0.47 0.77", "H 0.01 -2.78 0.46", "H 0.26 -2.51 -1.25", "H 1.28 -3.66 -0.39", "H 3.30 -2.84 -0.18", "H 3.82 -0.33 1.25", "H 4.13 -0.28 -0.48", "H 5.01 -1.45 0.54"]}, "run_times": ["a molecule's ground state and core hole in PySCF, in r²SCAN, 6 runs (16 atoms): 125 to 194 s each on 16 vCPUs (AMD EPYC, Intel Xeon).", "a molecule's ground state and core hole in PySCF, in CCSD(T), 6 runs (16 atoms): 1,104 to 1,539 s each on 16 vCPUs (AMD EPYC, Intel Xeon)."]}